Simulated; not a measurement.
{"material": "P6₃/mmc Os(10-10) on P4₂/mnm RuO₂(101)", "family": "joints between two conductors", "design": {"substrate": "RuO2", "film": "Os", "fit": 1}, "method": "One abrupt interface between two stoichiometric slabs in vacuum, at 0 K, with the film strained to the substrate. Each crystal was relaxed beforehand in r²SCAN+rVV10 in VASP. The learned potential PET-MAD ranked its faces and endings, and with D3 chose the arrangement, and but for a ferromagnet set the film's thinning and inner displacements and each slab's far face, which DFT holds as they are. r²SCAN+rVV10 in our DFT code (PAW, 480 eV, dipole correction) relaxed up to 6 Å on each side of the interface, and the same atoms of each slab alone, for up to three pairs of endings. The values are those of the pair with the highest work of separation less what its two cuts cost in the potential.", "check_against_measurements": {"summary": "The works were compared with published values for 30 pairs. The 6 pairs of solid elements, whose values rest on estimated surface energies, were 0.27 J/m² off (root mean square), but the 24 of a metal on a carbide, nitride or boride, mostly measured as liquid drops and then raised by 28% (the median by which the solid metals' calculated surface energies exceed their liquids' measured surface tensions), were 1.3 J/m² too high on average, and their differences hardly beat predicting none (1.15 against 1.26 J/m²). The work functions of 41 faces, nearly all of elements, were 0.31 eV off, and 0.11 eV too low on average. Works between other compounds, and the distance, are unchecked. About a fifth of the library was added after this comparison: most of its magnets, ordered alloys and semimetals, every crystal of over 24 atoms, and those with Pr, Nd or a noble gas.", "properties": {"work of separation": {"bar": "missed, with an error in a change of 1.18 J/m², against a bar of 0.45 and 1.44 for predicting no change", "least_change_taken_as_resolved": "1.45 J/m²"}, "contact potential": {"bar": "missed, with an error in a change of 0.41 eV, against a bar of 0.30 and 0.82 for predicting no change", "least_change_taken_as_resolved": "0.45 eV"}}}, "warnings": ["Nothing tests whether the two crystals would react, or whether this interface could be grown. Other faces, endings or oxygen contents can give very different values."], "substrate": {"formula": "RuO2", "space_group": "P4_2/mnm", "lattice_lengths_A": [4.469, 4.469, 3.11], "face": "(101)", "cells_in_the_ending": 1, "outer_planes_before_relaxing": "O₂, Ru₂ at 0.8 Å, O₂ at 1.6 Å, O₂ at 2.6 Å", "bare_work_function_eV": 5.35}, "film": {"formula": "Os", "space_group": "P6_3/mmc", "lattice_lengths_A": [2.728, 2.728, 4.315], "face": "(10-10)", "cells_in_the_ending": 1, "outer_planes_before_relaxing": "Os, Os at 0.8 Å, Os at 2.4 Å", "bare_work_function_eV": 5.15}, "fit": "2 cells of Os(10-10) on 1 of RuO₂(101), with [0001] along [010], in 24.3 Å² and 50 atoms; the film is strained by +3.6% and −0.2% in the plane and −0.7% along its normal", "values": {"work_of_separation_J_per_m2": 3.53, "shortest_distance_across_A": 1.91, "contact_potential_eV": -0.2}, "standard_errors": {}, "definitions": {"work_of_separation_J_per_m2": "The energy to part the interface into two relaxed slabs, with the film still strained.", "shortest_distance_across_A": "The shortest distance between an atom of the substrate and one of the film.", "contact_potential_eV": "The film's work function less the substrate's, on the bare faces that join."}, "search": ["the learned potential PET-MAD, with D3's dispersion, relaxed 32 placings, and has a work of separation of 3.30 J/m² for this one", "RuO₂ ends, before relaxing and in one cell of its face, in O₂, Ru₂ at 0.8 Å, O₂ at 1.6 Å, O₂ at 2.6 Å", "Os ends, before relaxing and in one cell of its face, in Os, Os at 0.8 Å, Os at 2.4 Å"], "other_endings": [], "bonding": "shortest distance across 1.91 Å (Os–O, the film's atom first); contacts within 1.17 times their covalent radii and 0.7 Å of both atoms' shortest: Os–O 8.2 per nm² at 1.91–1.94 Å, Os–Ru 4.1 per nm² at 3.07 Å", "structure": {"cell_A": [[4.469, 0.0, 0.0], [0.0, 5.444, 0.0], [0.0, 0.0, 38.4]], "symbols": "O O Ru Ru O O O O Ru Ru O O O O Ru Ru O O O O Ru Ru O O O O Ru Ru O O Os Os Os Os Os Os Os Os Os Os Os Os Os Os Os Os Os Os Os Os", "substrate_atoms": 30, "positions_from_the_learned_potential_A": [[1.3, 0.45, 7.6], [0.94, 3.17, 7.6], [0.12, 1.68, 8.33], [2.12, 4.4, 8.33], [3.14, 2.77, 9.08], [3.57, 0.05, 9.08], [1.37, 4.21, 10.09], [0.86, 1.49, 10.09], [4.45, 5.33, 10.85], [2.25, 2.61, 10.85], [3.1, 1.01, 11.64], [3.61, 3.73, 11.64], [1.36, 2.43, 12.62], [0.87, 5.16, 12.62], [0.0, 3.55, 13.4], [2.23, 0.83, 13.4], [3.1, 4.68, 14.18], [3.6, 1.96, 14.19], [1.37, 0.66, 15.17], [0.86, 3.38, 15.17], [4.47, 1.79, 15.96], [2.24, 4.5, 15.96], [3.08, 2.9, 16.75], [3.62, 0.18, 16.71], [1.36, 4.32, 17.7], [0.9, 1.61, 17.7], [0.07, 0.03, 18.48], [2.16, 2.76, 18.54], [3.22, 1.24, 19.27], [3.54, 3.97, 19.16], [2.11, 5.4, 30.8], [4.35, 4.04, 30.18], [2.12, 4.03, 28.61], [4.35, 2.67, 27.85], [2.12, 5.4, 26.25], [4.35, 4.04, 25.48], [2.12, 4.04, 23.89], [4.35, 2.67, 23.13], [2.1, 5.4, 21.62], [4.45, 4.01, 20.83], [2.11, 2.68, 30.8], [4.35, 1.32, 30.18], [2.12, 1.31, 28.61], [4.35, 5.4, 27.85], [2.12, 2.68, 26.25], [4.35, 1.31, 25.48], [2.12, 1.31, 23.9], [4.34, 5.4, 23.11], [2.12, 2.68, 21.59], [4.37, 1.32, 20.84]], "relaxed_positions_A": [[1.3, 0.45, 7.6], [0.94, 3.17, 7.6], [0.12, 1.68, 8.33], [2.12, 4.4, 8.33], [3.14, 2.77, 9.08], [3.57, 0.05, 9.08], [1.37, 4.21, 10.09], [0.86, 1.49, 10.09], [4.45, 5.33, 10.85], [2.25, 2.61, 10.85], [3.1, 1.01, 11.64], [3.61, 3.73, 11.64], [1.36, 2.43, 12.62], [0.87, 5.16, 12.62], [0.0, 3.55, 13.4], [2.23, 0.83, 13.4], [3.11, 4.67, 14.18], [3.59, 1.96, 14.19], [1.37, 0.66, 15.17], [0.87, 3.38, 15.17], [4.47, 1.78, 15.96], [2.24, 4.49, 15.95], [3.1, 2.9, 16.75], [3.61, 0.18, 16.71], [1.36, 4.31, 17.71], [0.91, 1.6, 17.71], [0.08, 0.02, 18.48], [2.16, 2.75, 18.53], [3.24, 1.26, 19.24], [3.53, 3.96, 19.18], [2.08, 5.39, 30.81], [4.33, 4.03, 30.18], [2.09, 4.03, 28.62], [4.32, 2.67, 27.85], [2.09, 5.39, 26.25], [4.34, 4.03, 25.49], [2.13, 4.03, 23.88], [4.29, 2.66, 23.14], [2.04, 5.4, 21.61], [4.43, 4.01, 20.87], [2.08, 2.67, 30.81], [4.33, 1.31, 30.18], [2.09, 1.31, 28.62], [4.32, 5.39, 27.85], [2.09, 2.67, 26.25], [4.34, 1.3, 25.49], [2.11, 1.3, 23.89], [4.29, 5.4, 23.12], [2.05, 2.66, 21.6], [4.33, 1.31, 20.86]], "largest_force_eV_per_A": 0.048}, "run_times": ["structure search with the learned potential PET-MAD and D3 (50 atoms): 130 s on 16 vCPUs (AMD EPYC).", "r²SCAN+rVV10 relaxation of a slab in our DFT code, 3 runs (20 to 50 atoms): 17 to 85 s each on 16 vCPUs (AMD EPYC).", "r²SCAN+rVV10 single point of a slab in our DFT code, 3 runs (20 to 50 atoms): 15 to 91 s each on 16 vCPUs (AMD EPYC, Intel Xeon)."]}